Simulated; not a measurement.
{"formula": "RhPtCu2", "space_group": "C2/m", "property": "orbital make-up of the electronic states", "method": {"name": "r²SCAN, with Löwdin's projections of the states", "program": "our DFT code", "known_error": "In our tests on 61 crystals, our DFT code and VASP agreed within 0.05 eV on a centre and 1 point on a share nine times in ten, but another choice of orbitals often changes a share by 10 to 60% of itself, and typically moves a centre by 0.1 eV, or by 0.3 for an early metal's d and 0.7 for a metal's p."}, "notes": ["Our DFT code projects the states on free atoms' orbitals, made orthogonal by Löwdin's method, and our own script averages over energy, so counts and shares are approximate.", "A shell's centre is the mean energy of the middle 80% of its filled states, over all its element's atoms, and its marks are the means around their 10% and 90% points. Its count includes its share of the bonds, so a formally empty shell has one too.", "Energies are from the Fermi level, and states are counted down to −12 eV. A shell may have gaps between its marks, so its centre is a mean and needn't be a level. Weight in a distant band can pull a mark far out, and the centre too.", "Densities of states are of both spins, and are converged to about 5%, except beside narrow peaks and in dips. Those at the Fermi level are averaged over about 0.1 eV, so beside a steep edge they take in its tail.", "The rest of the states lies in shells that aren't named, such as most elements' outer s, or in no orbital, as between the atoms. Most metals' empty p shells aren't projected on, so their neighbours' counts and shares take in part of that weight.", "These states are calculated without spin–orbit coupling, which would split Pt 5d."], "caution": "The crystal's structure or ground state is in some doubt; see the notes after the results.", "values": {"filled_shells": {"Rh 4d": {"electrons_per_atom": 8.4, "centre_eV": -2.49, "lower_mark_eV": -5.3, "upper_mark_eV": -0.3}, "Pt 5d": {"electrons_per_atom": 9.0, "centre_eV": -3.58, "lower_mark_eV": -5.8, "upper_mark_eV": -0.8}, "Cu 3d": {"electrons_per_atom": 9.7, "centre_eV": -2.43, "lower_mark_eV": -4.1, "upper_mark_eV": -1.1}}, "states_at_the_fermi_level_per_eV_per_atom": 0.88, "mean_states_per_eV_per_atom_in_ranges_from_the_fermi_level": {"−1.5 to 0 eV": 1.49, "−0.3 to 0 eV": 1.23, "0 to 0.3 eV": 0.61, "0 to 1.5 eV": 0.42}, "shares_at_the_fermi_level_percent": {"Rh 4d": 50, "Cu 3d": 21, "Pt 5d": 20, "the rest": 9}, "states_at_the_fermi_level_per_eV_per_atom_of_its_element": {"Rh 4d": 1.76, "Pt 5d": 0.71, "Cu 3d": 0.37}}, "structure": {"cell": {"a": 8.62, "b": 2.673, "c": 4.662, "beta": 100.25}, "sites": [["Rh", "2a", 0, 0, 0], ["Pt", "2d", 0, 0.5, 0.5], ["Cu", "4i", 0.2507, 0, 0.7556]], "relaxed_in": "r²SCAN", "starting_structure": "a calculated one from the Alexandria database"}, "ground_state": {"method": "r²SCAN", "program": "our DFT code", "energy_above_hull_meV_per_atom": 54, "magnetic_order": "antiferromagnetic", "kind_of_order_is_decided_in_this_method": false}, "notes_on_the_results": {"notes": ["Within 1.5 eV of the Fermi level the density of states, per eV and atom and averaged over about 0.1 eV, is highest (2.28) at the lower end of that range. Within 1.5 eV of the Fermi level it is lowest (0.34) at +1.40 eV.", "The remaining notes are on the crystal's structure and ground state.", "The magnetic order is undecided, since the lowest states are too close to rank with confidence. DFT often gives a metal weak moments that the real one lacks, so this one's may not be real.", "Spin–orbit coupling takes the ground state's largest spin moment from 0.23 to 0.16 μB."]}, "run_times": {"this_property": ["Our DFT code, r²SCAN single point with density of states (8 atoms, 784 k-points, 4,732-point k-mesh for the density of states, spin-polarised): 80 s on 16 vCPUs (AMD EPYC)."]}}